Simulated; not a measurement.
{"formula": "NaTl2RuCl6", "space_group": "Fm-3m", "property": "orbital make-up of the electronic states", "method": {"name": "r²SCAN+rVV10, with Löwdin's projections of the states", "program": "our DFT code", "known_error": "In our tests on 61 crystals, our DFT code and VASP agreed within 0.05 eV on a centre and 1 point on a share nine times in ten, but another choice of orbitals often changes a share by 10 to 60% of itself, and typically moves a centre by 0.1 eV, or by 0.3 for an early metal's d and 0.7 for a metal's p."}, "notes": ["Our DFT code projects the states on free atoms' orbitals, made orthogonal by Löwdin's method, and our own script averages over energy, so counts and shares are approximate.", "The values leave out spin–orbit coupling.", "The remaining notes are on the crystal's structure and ground state.", "Without a U, the gap in r²SCAN+rVV10 of a compound with moments on an open d shell can be several times too narrow.", "The magnetic orders were compared without spin–orbit coupling, which is strong on Ru, and can change which is lowest.", "r²SCAN+rVV10 can choose the wrong magnetic order, or give one to a crystal that really has none."], "caution": "The crystal's structure or ground state is in some doubt; see the notes after the results.", "structure": {"cell": {"a": 9.983}, "sites": [["Na", "4a", 0, 0, 0], ["Tl", "8c", 0.25, 0.25, 0.25], ["Ru", "4b", 0.5, 0.5, 0.5], ["Cl", "24e", 0.2643, 0, 0]], "relaxed_in": "r²SCAN+rVV10", "starting_structure": "a calculated one from the Alexandria database"}, "values": {"filled_shells": null, "shares_of_the_band_edges_percent": null}, "ground_state": {"method": "r²SCAN+rVV10", "program": "our DFT code", "energy_above_hull_meV_per_atom": 38, "magnetic_order": "ferromagnetic", "kind_of_order_is_decided_in_this_method": false}, "notes_on_the_results": {"notes": ["A run for this analysis departs from the ground state's: the bands overlap by at least 0.55 eV where they had a gap of 0.20, though this report still divides filled states from empty ones at the valence-band top. So one of the two isn't converged, or they are in different states. For that reason its figures, which follow, don't count as the crystal's values. Filled states per atom, of the shells that this analysis covers, with their centre, and in brackets their mean energies around the 10% and the 90% mark: Tl 6s, 2.0 electrons at −4.53 eV (−5.86 to −2.38); Tl 6p, 0.7 electrons at −5.68 eV (−15.90 to −1.26); Ru 4d, 7.3 electrons at −2.29 eV (−5.36 to −0.14); Cl 3p, 5.5 electrons at −3.53 eV (−5.44 to −2.02). Energies are from the valence-band top, and states are counted down to −12 eV, or −17 for Tl 6s, Tl 6p and Cl 3p. A shell may have gaps between its marks, and a little weight in a distant band can pull either one far out.", "A run for this analysis departs from the ground state's: the bands overlap by at least 0.55 eV where they had a gap of 0.20, though this report still divides filled states from empty ones at the valence-band top. So one of the two isn't converged, or they are in different states. For that reason its figures, which follow, don't count as the crystal's values. States within 0.3 eV of the valence-band top: 72% Ru 4d, 24% Cl 3p, 2% Tl 6p and 1% Tl 6s. The highest filled state itself is 72% Ru 4d, 27% Cl 3p and 1% Tl 6p. States within 0.3 eV of the conduction-band bottom: 71% Ru 4d, 27% Cl 3p and 1% Tl 6p. The lowest empty state itself is 80% Ru 4d, 11% Cl 3p and 7% Tl 6p. The analysis covers only Tl 6s, Tl 6p, Ru 4d and Cl 3p, so any other shell, such as the s of Na and Ru, counts among the other orbitals, however large its part. The other spin's edge lies 0.34 eV below the top and 1.22 eV above the bottom. The top and the bottom have the same spin.", "The remaining notes are on the crystal's structure and ground state.", "A distortion to a lower symmetry strains the crystal by up to 0.4% and shifts atoms by up to 0.03 Å, which is averaged out in the structure that is given."]}, "run_times": {"this_property": ["Our DFT code, r²SCAN+rVV10 single point with density of states, 2 runs (10 atoms, 10×10×10 k-mesh for the density of states, spin-polarised): 43 s (5×5×5 k-mesh) and 47 s (7×7×7 k-mesh) on 16 vCPUs (Intel Xeon)."]}}